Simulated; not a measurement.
{"fragment": "Ir(CH2CHCH)", "formula": "IrC3H4", "face": "Ir(100)", "about": "Part of a network of reactions for the thermal atomic layer deposition of Ir on itself. The slab was cut from the crystal at rev-vdW-DF2's lattice (a = 3.859 Å), and is 7.7 Å thick, with its lowest 60% of atoms held. In rev-vdW-DF2 its surface energy is 22% above that of the lowest face that was tried, (111). In rev-vdW-DF2's tests of this slab with Cl, CO and an adatom, a finer k-mesh than the energies' moved an energy of adsorption by up to 0.009 eV (0.5%), a wider cell (where the site was the same) by 0.02 eV (0.9%), and more held layers by 0.06 eV (3.3%), where the percentages are of those energies' mean size. This face is as it was cut. A real clean Ir(100) takes on a denser, nearly hexagonal top layer, which many adsorbates undo, and which wasn't calculated.", "method": "Plane-wave PAW DFT. rev-vdW-DF2 made the structures and vibrations, from starts that learned potentials proposed, and r²SCAN+rVV10, optB88-vdW and RPBE are single points on those structures. optB88-vdW is close kin to rev-vdW-DF2, so their agreement shows little, and RPBE has no dispersion, so it binds large fragments too weakly. A star marks what is adsorbed. Each fragment is alone in its cell on a clean face, where a film that grows is crowded and rough. Energies are electronic, with no zero-point energy unless they say so. The slab is Ir80, with its lowest 48 atoms held, in a cell of 1.19 nm² by 25 Å, with a dipole correction. Its k-mesh is 2×2 shifted for structures and 3×3 shifted for energies, which are extrapolated from a Gaussian smearing of 0.2 eV. Each energy had a search for lower electronic states. rev-vdW-DF2's also tested for a magnet, and the other methods have spin only where it found one. Free molecules and solids were relaxed in rev-vdW-DF2 too, in cells and meshes of their own, and each method has one cutoff for them and the slab. Atoms count as bonded within 1.22 times the sum of their covalent radii plus 0.1 Å, and hollows of different stacking aren't told apart. Wavenumbers are with the slab held still, so by the reduced mass the stretch of a bond to one of its atoms is too low, by up to about half where that atom is much the lighter.", "search": "The learned potential PET-MAD relaxed 112 starts, which were made by docking it at random sites. It then tried 64 changes to the lowest. Another learned potential relaxed 144 more starts. DFT relaxed 5 of the proposed structures.", "known_errors": ["Against 9 binding energies of H, O and small molecules on Ru, Rh and Ir, derived from measurements, the mean absolute error was 0.33 eV (29% of the mean size) in rev-vdW-DF2, 0.49 (43%) in r²SCAN+rVV10, 0.33 (29%) in optB88-vdW and 0.29 (25%) in RPBE. In rev-vdW-DF2, all of them were too strong. RPBE's error is mostly that of NH₃ and two alkanes, which it binds too weakly or not at all. In rev-vdW-DF2, 7 differences between them of over 0.2 eV (0.61 on average) were 25% off, and 100% had the right sign. So rev-vdW-DF2 missed our pass mark (0.2 eV and 25%, with differences under 50% off and 85% right in sign). Trends between faces are barely tested. No measured case had a halogen, a precursor or a large ligand, or was on Mo or a compound.", "In all 26 whole reactions that were checked against tabulated enthalpies (of metal halides, carbonyls and RuO₄), all four methods put the way from the gaseous precursor to the film too far uphill, by a mean 1.6 to 1.9 eV a molecule (47% to 57% of the mean size). Their spread doesn't show this error, and how it's shared among the steps is unknown.", "A random 75 early fragments were searched again, about three times as hard and from another seed. In rev-vdW-DF2 that found a state over 0.1 eV lower (3% of a mean formation energy) in 6 of them, by at most 0.8 eV. The larger ones among them had had about 50 to 65 starts on PET-MAD, where later ones have 112."], "first_starts_that_became_something_else_on_PET-MAD": {"Ir(CH2C)(CH)* + H*": 3, "Ir* + CH2CHCH*": 2, "Ir(CH2CHC)* + H*": 2, "Ir(CH2CCH)* + H*": 1, "others": 2}, "formation_energy_eV": {"reaction": "Ir(solid) + 3 CH4(g) → Ir(CH2CHCH)* + 4 H2(g)", "rev-vdW-DF2": 2.46, "r²SCAN+rVV10": 2.61, "optB88-vdW": 2.44, "RPBE": 3.4, "range": "0.96 eV, 35% of their mean size (0.17 eV without RPBE)", "signs": "agree"}, "in_rev-vdW-DF2": {"bonded": "Ir to 4 Ir; C to 2 Ir", "bonds_to_the_slab_Å": {"Ir1–Ir(s)": [2.56, 2.56, 2.6, 2.62], "C2–Ir(s)": [2.09, 2.1]}, "own_bonds_Å": {"C2–H3": 1.1, "Ir1–C4": 2.22, "C2–C4": 1.49, "C4–H5": 1.1, "Ir1–C6": 2.13, "C4–C6": 1.43, "C6–H7": 1.1, "C6–H8": 1.09}, "bader_charge_e": -0.13, "bader_charges_e": {"Ir1": 0.1, "C2": -0.24, "H3": 0.05, "C4": -0.06, "H5": 0.07, "C6": -0.14, "H7": 0.05, "H8": 0.05}, "work_function_eV": {"clean": 5.81, "with_it": 5.05}, "d_band_centre_of_the_bonded_atoms_when_clean_eV": -2.02, "largest_move_of_a_slab_atom_Å": 0.15, "wavenumbers_cm-1": "84 102 130 145 228 261 388 422 485 597 699 765 863 912 923 1059 1140 1172 1316 1420 2949 2993 2999 3077", "poses_and_their_eV_above_it_on_the_structures_mesh": [["Ir to 4 Ir; C to 2 Ir", 0.0], ["Ir to 4 Ir; C to 1 Ir (×3)", 0.25], ["Ir to 4 Ir; C to 2 Ir", 0.26], ["Ir to 4 Ir; C to 1 Ir", 0.32], ["Ir to 4 Ir; C to 2 Ir; C to 1 Ir", 0.4]], "structure_Å": "Ir1 0.00 0.00 1.74; C2 -2.61 -1.45 1.71; H3 -2.66 -2.41 2.24; C4 -2.05 -0.35 2.53; H5 -2.58 0.61 2.52; C6 -1.03 -0.55 3.52; H7 -0.72 -1.57 3.78; H8 -0.91 0.19 4.32; Ir(s) -1.26 1.44 0.03; Ir(s) -1.28 -1.48 0.09; Ir(s) 1.48 1.38 0.07; Ir(s) 1.46 -1.36 0.06; Ir(s) -3.96 -1.35 0.11"}, "run_times": ["a search for a fragment's poses with the learned potential PET-MAD (88 atoms): 505 s on 16 vCPUs (AMD EPYC).", "relaxations with a learned potential, and not DFT (88 atoms): 32 s on one shared H100.", "rev-vdW-DF2 relaxation of a slab, 6 runs (80 to 88 atoms): 58 to 320 s each on 16 vCPUs (AMD EPYC, Intel Xeon).", "rev-vdW-DF2 single point on a slab, with a search for lower electronic states, 3 runs (80 to 88 atoms): 29 to 833 s each on 16 vCPUs (AMD EPYC, Intel Xeon).", "r²SCAN+rVV10 single point on a slab, with a search for lower electronic states, 2 runs (80 to 88 atoms): 193 to 767 s each on 16 vCPUs (AMD EPYC, Intel Xeon).", "optB88-vdW single point on a slab, with a search for lower electronic states, 2 runs (80 to 88 atoms): 49 to 217 s each on 16 vCPUs (AMD EPYC, Intel Xeon).", "RPBE single point on a slab, with a search for lower electronic states, 2 runs (80 to 88 atoms): 56 to 79 s each on 16 vCPUs (AMD EPYC).", "rev-vdW-DF2 force constants of an adsorbate by finite differences in the DFT code, 2 runs (88 atoms): 526 to 935 s each on 16 vCPUs (AMD EPYC)."]}